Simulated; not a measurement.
{"formula": "SrCu2Zn2", "space_group": "C2/c", "property": "relaxed structure and formation energy", "method": {"name": "r²SCAN", "program": "dft", "known_error": "On alloys and other crystals with few anions or none in our tests, it missed measured formation enthalpies by 0.05 eV per atom and volumes by 1.5% on average. Its competing phases and elements may have used any of our builds. Put on one zero, their energies agreed within 0.13 meV per atom in nine of ten, but about one magnetic run in fifty ended in another state."}, "notes": ["A learned potential took the relaxation's first steps, and DFT finished it. No distortion of lower symmetry was looked for, except any that an order of spins or orbitals brings, so the crystal may be unstable against one.", "The hull is built from a list of measured and predicted phases of these elements, in the same method. Most of those were relaxed by a learned potential and then loosely by DFT, which in a few left the potential's cell as it was.", "In our tests the cohesive energies of 22 transition metals missed by 0.4 eV per atom on average, and a compound carries its elements' errors in proportion.", "The states at the Fermi level are averaged over about 0.1 eV.", "The formation energy is relative to fcc Sr (ferromagnetic in r²SCAN, unlike the real metal; the moments lower that metal by about 8 meV per Sr atom), fcc Cu and hcp Zn.", "Our list of phases has no other structure of this formula, so none was compared."], "structure": {"cell": {"a": 11.216, "b": 5.783, "c": 7.649, "beta": 128.13}, "sites": [["Sr", "4e", 0, 0.119, 0.25], ["Cu", "8f", 0.0771, 0.3916, 0.9635], ["Zn", "8f", 0.2027, 0.3468, 0.7871]], "relaxed_in": "r²SCAN", "before_relaxation": {"source": "a calculated one from the Alexandria database", "space_group": "C2/c", "cell": {"a": 11.339, "b": 5.762, "c": 7.779, "beta": 127.46}, "sites": [["Sr", "4e", 0, 0.1188, 0.25], ["Cu", "8f", 0.0753, 0.3882, 0.9592], ["Zn", "8f", 0.2047, 0.3499, 0.784]]}}, "values": {"formation_energy_eV_per_atom": -0.136, "energy_above_hull_meV_per_atom": 54, "cohesive_energy_eV_per_atom": 2.64, "band_gap_eV": 0.0, "states_at_fermi_level_per_eV_per_atom": 0.42, "unenhanced_sommerfeld_coefficient_mJ_per_K2_per_mol_of_atoms": 0.99, "density_g_per_cm3": 5.88, "volume_Å3_per_atom": 19.51, "magnetic_order": "none", "dimensions_of_bonding": 3, "is_polar": false, "nearest_neighbours_Å": {"Cu–Zn": 2.41, "Sr–Cu": 3.11}, "neighbours": {"Sr": "6 Cu (2 at 3.11 and 4 at 3.22 Å) and 8 Zn at 3.40 to 3.52 Å", "Cu": "4 Zn at 2.41 to 2.49 Å, 2 Cu at 2.46 and 2.58 Å and 3 Sr (1 at 3.11 and 2 at 3.22 Å)", "Zn": "4 Cu at 2.41 to 2.49 Å, 3 Zn (1 at 2.95 and 2 at 3.25 Å) and 4 Sr at 3.40 to 3.52 Å"}, "lowest_mixture_of_other_formulas": [{"formula": "SrCu2Zn3", "space_group": "Cmcm", "share_of_atoms": 0.6, "formation_energy_eV_per_atom": -0.209, "structure_is_from": "Alexandria"}, {"formula": "SrCu2Zn", "space_group": "R-3m", "share_of_atoms": 0.4, "formation_energy_eV_per_atom": -0.161, "structure_is_from": "OQMD"}], "energy_above_that_mixture_meV_per_atom": 54}, "notes_on_the_results": {"notes": ["No lower state came from starting with parallel spins."]}, "run_times": {"relaxation_and_ground_state": ["The learned potential PET-MAD, first guess at the structure, which DFT may not use (10 atoms): 17 s on 4 vCPUs (AMD EPYC).", "r²SCAN single point, 2 runs (10 atoms): 10 s (180 k-points, light settings) and 13 s (48 k-points, spin-polarised) on 4 vCPUs (AMD EPYC).", "r²SCAN single point, 3 runs (10 atoms): from 8 s (180 k-points, spin-polarised, light settings) to 12 s (480 k-points) on 16 vCPUs (AMD EPYC), summing to 30 s.", "r²SCAN relaxation, 2 runs (10 atoms): 6 s (200 k-points, 4 steps) and 33 s (480 k-points, 6 steps) on 16 vCPUs (AMD EPYC).", "r²SCAN single point with band energies (10 atoms, 245 k-points, bands at 320 k-points): 20 s on 16 vCPUs (AMD EPYC).", "Together these used 26 vCPU-minutes."]}}